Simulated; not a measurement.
{"formula": "ZnGeP2", "space_group": "I-42d", "property": "the elastic constants, and the bulk, shear and Young's moduli", "method": {"name": "small strains, starting from the crystal as relaxed in PBEsol", "program": "our DFT code", "run_in": "PBEsol", "as_run": ["Our DFT code strained the relaxed crystal, in PBEsol."], "in_general": "The cell is strained slightly along each independent direction, its atoms are relaxed, and the elastic constants are read from the stresses, in the ground state's own method and magnetic order. The moduli are Hill's means for a dense polycrystal at 0 K. They say how a perfect crystal gives at first, and nothing of when it yields or breaks. Our DFT code, VASP or ABINIT gives the forces and stresses, and our own scripts fit the constants to them. Outside our DFT code they also relax the atoms, and they correct VASP's stress for its cutoff."}, "notes": ["Our DFT code strained the relaxed crystal, in PBEsol."], "values": {"bulk_modulus_in_GPa": 83, "shear_modulus_in_GPa": 51, "Young's_modulus_in_GPa": 128}, "structure": {"cell": {"a": 5.425, "c": 10.707}, "sites": [["Zn", "4a", 0, 0, 0], ["Ge", "4b", 0, 0, 0.5], ["P", "8d", 0.2516, 0.25, 0.125]], "relaxed_in": "PBEsol", "starting_structure": "a measured one from the Crystallography Open Database"}, "notes_on_the_results": {"notes": ["Elastic constants in GPa (atoms relaxed under strains of about 1%, x along a and y in the plane of a and b): C₁₁ = 131, C₁₂ = 59.0, C₁₃ = 60.2, C₃₃ = 130, C₄₄ = 66.2, C₆₆ = 65.6.", "A polycrystal, by Hill's mean: bulk modulus 83.4 GPa, shear modulus 51.3 GPa, Young's modulus 128 GPa, Poisson's ratio 0.24."]}, "run_times": {"this_calculation": ["Our DFT code, PBEsol relaxation in a fixed cell for the elastic constants, 4 runs (8 atoms, 147 k-points, 5 steps): 21 to 24 s each on 4 vCPUs (AMD EPYC), summing to 89 s."]}}